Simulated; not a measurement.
{"formula": "FeSnWO6", "space_group": "C2/c", "property": "effective masses", "method": {"name": "r²SCAN+U without spin–orbit coupling or phonons, as the bare bands' conductivity masses, averaged over each edge's carriers at 300 K", "program": "The DFT code and BoltzTraP2 26.3.1"}, "notes": ["A carrier's mass is the harmonic mean over directions.", "The distance to the next band is the least at one k-point, among the states within 0.1 eV of the edge.", "Spin–orbit coupling on its heavy atoms can change the masses markedly.", "The moments are held in their order, which a real crystal may have lost at 300 K. Another order, even of nearly the same energy, can halve or double a heavy mass.", "Values are capped at 50 mₑ. A heavier mass is only rough, and the interpolation's noise can make it far too light.", "These masses can depend strongly on the U, and with the same U two codes differed by a quarter in one of our tests. Real carriers in such a crystal may hop as small polarons, which are left out.", "The remaining notes are on the crystal's structure and ground state.", "In our tests on oxides, the gap in r²SCAN with a U missed measured ones by 0.5 eV on average, and was about as often too wide as too narrow.", "r²SCAN+U can choose the wrong magnetic order, or give one to a crystal that really has none.", "With a U, an order of the d orbitals can distort a crystal far more than it really does."], "caution": "Some of these results are doubtful; see the notes after them.", "structure": {"cell": {"a": 5.09, "b": 8.788, "c": 9.071, "beta": 91.11}, "sites": [["Fe", "4e", 0, 0.3461, 0.25], ["Sn", "4a", 0, 0, 0], ["W", "4e", 0, 0.6638, 0.25], ["O", "8f", 0.1512, 0.1718, 0.6342], ["O", "8f", 0.1669, 0.4813, 0.6249], ["O", "8f", 0.19, 0.1614, 0.1294]], "relaxed_in": "r²SCAN+U (U = 2.5 eV on Fe and 3 eV on W)", "starting_structure": "a calculated one from the Alexandria database"}, "values": {"electron_mass_mₑ": 1.6, "electron_masses_by_direction_mₑ": {"at 19° from [101]": 1.1, "at 12° from [10−1]": 2.0, "along b": 2.3}, "electron_density_of_states_mass_mₑ": 2.7, "effective_density_of_conduction_states_at_300_K_per_cm3": 1.1e+20, "distance_to_the_next_conduction_band_of_its_spin_eV": 0.05, "hole_mass_mₑ": 22, "hole_masses_by_direction_mₑ": {"along b": 12, "along c": 26, "normal to the bc plane": "over 50"}, "hole_density_of_states_mass_mₑ": 22, "effective_density_of_valence_states_at_300_K_per_cm3": 2.6e+21, "distance_to_the_next_valence_band_of_its_spin_eV": 0.0}, "ground_state": {"method": "r²SCAN+U", "program": "dft", "energy_above_hull_meV_per_atom": 100, "magnetic_order": "antiferromagnetic"}, "notes_on_the_results": {"notes": ["Holes: 11.7 mₑ along b, 26.5 along c and 93 normal to the bc plane, with a harmonic mean of 22.4. Their density-of-states mass, with all bands and valleys, is 22.0 mₑ. At the edge's own wavevector, the next band of its spin lies 0.04 eV lower. Among the states within 0.1 eV of the edge, that vertical distance falls to zero.", "The magnetic cell is twice as large as the crystal's primitive cell. That folds the bands, so the next band can be the same one, brought from another wavevector.", "The remaining notes are on the crystal's structure and ground state.", "The crystal's relaxation began in space group P-31c with 18 atoms in the primitive cell, and didn't keep that symmetry."], "on_the_method": {"known_error": "We have no test on magnets or on bands as narrow as its holes', whose masses depend strongly on the functional and the U, and whose real carriers often hop as small polarons."}}, "run_times": {"this_property": ["r²SCAN+U single point with band energies, 7 runs (36 atoms, 90 k-points, spin-polarised): from 28 s (bands at 2 k-points) to 4.0 min (bands at 320 k-points) on 16 vCPUs (AMD EPYC), summing to 12 min.", "BoltzTraP2, band interpolation and Boltzmann transport (36 atoms, 12 bands, 581 irreducible k-points): 19 s on 4 vCPUs (AMD EPYC).", "Together these used 3.3 vCPU-hours."]}}